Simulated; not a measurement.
{"formula": "CaMn6AlGe5", "space_group": "Cm", "property": "Bader charges", "method": {"name": "r²SCAN, with Bader's analysis of the density", "program": "our DFT code", "known_error": "In our tests on over 100 crystals, our DFT code's and VASP's mean charges of an element differed by 0.01 e in the median, and by about 0.3 e at most, in perchlorates, where our DFT code's match a calculation with all the electrons."}, "notes": ["Sites are numbered by element in the order of the structure's list, and are given only where an element's atoms differ by 0.05 e or more.", "A Bader charge is not an oxidation state: in a salt it's usually smaller, and in an alloy it also counts how the atoms share the space.", "Our own script averages the atoms' charges, and gives any maximum of the density on a bond between two like atoms of a non-metal or metalloid to those atoms.", "Electrons between the atoms, as in an electride, count as an atom's unless the density has a maximum there.", "The remaining notes are on the crystal's structure and ground state.", "A non-collinear magnetic order, of which none was calculated, may be lower.", "r²SCAN can give a metal moments that are too large, or that the real one lacks, and can choose the wrong order.", "r²SCAN's large moments on Mn made several metals' volumes over 5% too large in our tests."], "values": {"mean_charges_e": {"Ca": 1.33, "Mn": 0.3, "Al": 0.75, "Ge": -0.78}, "charges_of_unlike_sites_e": {"Mn1": 0.47, "Mn2": 0.19, "Mn3": 0.42, "Mn4": 0.15, "Ge1": -1.07, "Ge2": -0.54, "Ge3": -0.92, "Ge4": -0.87, "Ge5": -0.49}, "mean_basin_volumes_Å3": {"Ca": 12.6, "Mn": 13.2, "Al": 13.7, "Ge": 20.2}}, "structure": {"cell": {"a": 9.272, "b": 5.422, "c": 8.194, "beta": 90}, "sites": [["Ca", "2a", 0, 0, 0], ["Mn", "2a", 0.499, 0, 0.7315], ["Mn", "2a", 0.4997, 0, 0.2443], ["Mn", "4b", 0.2508, 0.249, 0.7413], ["Mn", "4b", 0.2521, 0.2501, 0.2371], ["Al", "2a", 0.0055, 0, 0.3537], ["Ge", "2a", 0.0058, 0, 0.6564], ["Ge", "2a", 0.3225, 0, 0.4846], ["Ge", "2a", 0.335, 0, 0.9918], ["Ge", "2a", 0.662, 0, 0.9933], ["Ge", "2a", 0.6735, 0, 0.4823]], "relaxed_in": "r²SCAN", "starting_structure": "a calculated one, made by putting other elements into a structure from the Materials Project or the Crystallography Open Database and relaxing it with the learned potential PET-OMat"}, "ground_state": {"method": "r²SCAN", "program": "our DFT code", "energy_above_hull_meV_per_atom": 96, "magnetic_order": "antiferromagnetic"}, "notes_on_the_results": {"notes": ["The remaining notes are on the crystal's structure and ground state.", "The crystal's relaxation began in space group P6mm with 13 atoms in the primitive cell, and didn't keep that symmetry."]}, "run_times": {"this_property": ["Our DFT code, r²SCAN single point with Bader charges (26 atoms, 216 k-points, spin-polarised): 3.4 min on 16 vCPUs (Intel Xeon)."]}}